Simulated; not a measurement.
{"formula": "SrMgAg4Zn2", "space_group": "R-3m", "property": "Bader charges", "method": {"name": "r²SCAN, with Bader's analysis of the density", "program": "our DFT code", "known_error": "In our tests on over 100 crystals, our DFT code's and VASP's mean charges of an element differed by 0.01 e in the median, and by about 0.3 e at most, in perchlorates, where our DFT code's match a calculation with all the electrons."}, "notes": ["Sites are numbered by element in the order of the structure's list, and are given only where an element's atoms differ by 0.05 e or more.", "A Bader charge is not an oxidation state: in a salt it's usually smaller, and in an alloy it also counts how the atoms share the space.", "Our own script averages the atoms' charges, and gives any maximum of the density on a bond between two like atoms of a non-metal or metalloid to those atoms.", "Electrons between the atoms, as in an electride, count as an atom's unless the density has a maximum there."], "structure": {"cell": {"a": 4.528, "c": 27.503}, "sites": [["Sr", "3a", 0, 0, 0], ["Mg", "3b", 0, 0, 0.5], ["Ag", "6c", 0, 0, 0.1272], ["Ag", "6c", 0, 0, 0.405], ["Zn", "6c", 0, 0, 0.2365]], "relaxed_in": "r²SCAN", "starting_structure": "a calculated one from the Alexandria database"}, "values": {"mean_charges_e": {"Sr": 1.39, "Mg": 1.57, "Ag": -0.76, "Zn": 0.03}, "charges_of_unlike_sites_e": {"Ag1": -0.69, "Ag2": -0.82}, "mean_basin_volumes_Å3": {"Sr": 20.7, "Mg": 6.0, "Ag": 25.1, "Zn": 17.8}}, "ground_state": {"method": "r²SCAN", "program": "our DFT code", "energy_above_hull_meV_per_atom": 97, "magnetic_order": "none"}, "run_times": {"this_property": ["Our DFT code, r²SCAN single point with Bader charges (8 atoms, 578 k-points): 33 s on 4 vCPUs (Intel Xeon)."]}}